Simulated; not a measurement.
{"formula": "DyZn5", "space_group": "P6/mmm", "property": "surface energy and work function", "of": {"face": "(1 0 -1 1)", "termination": "half a plane of Zn, with Zn at 0.51 Å and DyZn2 at 1.53 Å beneath it as cut"}, "method": {"name": "r²SCAN on a slab", "program": "our DFT code", "known_error": "In our r²SCAN tests, work functions were 0.2 eV too low on average and up to 0.7 (37 faces of 16 crystals), and five elements' mean surface energies within 21% of measurement; compounds' are untested."}, "notes": ["The surface stress is rough: in our test on one face of a metal, it went from 0.8 to 1.9 N/m with the mesh and the thickness.", "The cut leaves half of one plane on each side, and a face that ends in a whole plane can have very different values.", "The cut breaks 31.0 Zn–Zn (2.56 to 3.04 Å) and 24.8 Dy–Zn (3.04 to 3.34 Å) bonds per nm², for the two new faces together.", "The slab is bare and stoichiometric. A learned potential (PET-OMat) chose its cut and starting positions, from which r²SCAN relaxed it. A reconstruction may have been missed, and no other thickness was tried.", "The remaining notes are on the crystal's structure and ground state.", "Dy is calculated as trivalent, with its 4f electrons held in the core, so their moment and levels are left out. Its PAW file is pslibrary's, regenerated with an added f projector that was set by agreement with VASP."], "caution": "The crystal's structure or ground state is in some doubt; see the notes after the results.", "structure": {"cell": {"a": 5.257, "c": 4.123}, "sites": [["Dy", "1a", 0, 0, 0], ["Zn", "2c", "1/3", "2/3", 0], ["Zn", "3g", 0.5, 0, 0.5]], "relaxed_in": "r²SCAN", "starting_structure": "a calculated one from the Materials Project", "slab": {"atoms": 60, "thickness_A": 15.3, "surface_cell": {"a": 6.68, "b": 10.0, "gamma": 75.3}}}, "values": {"surface_energy_J_per_m2": 1.38, "work_function_eV": 4.31, "tensile_surface_stress_averaged_over_directions_N_per_m": 1.4, "outer_atoms_move_out_from_slab_middle_A": {"Zn": -0.14}}, "ground_state": {"method": "r²SCAN", "program": "our DFT code", "energy_above_hull_meV_per_atom": 0, "magnetic_order_without_4f_moments": "none"}, "notes_on_the_results": {"notes": ["Another cut of this face gives 1.41 J/m², as the mean of its two sides.", "The remaining notes are on the crystal's structure and ground state.", "Learned potentials relaxed some other structures of this formula and put them higher, and DFT didn't calculate them, so one may still be lower."]}, "run_times": {"this_property": ["The learned potential PET-OMat, first guess at the structure, which DFT may not use (6 atoms): 8 s on 4 vCPUs (AMD EPYC).", "The learned potential PET-OMat, screening and relaxations of candidate slabs, 3 runs (at most 112 atoms): from 45 s (1 face) to 5.3 min (12 faces) on 16 vCPUs, summing to 6.8 min.", "Our DFT code, r²SCAN relaxation in a fixed cell, 5 runs (cell with vacuum): from 18 s (24 atoms, 49 k-points, 5 steps) to 2.0 min (60 atoms, 24 k-points, 6 steps) on 16 vCPUs (AMD EPYC), summing to 4.1 min.", "Our DFT code, r²SCAN single point, 7 runs: from 21 s (24 atoms, 121 k-points, cell with vacuum) to 3.0 min (60 atoms, 54 k-points, cell with vacuum) on 16 vCPUs (AMD EPYC), summing to 7.6 min.", "Our DFT code, r²SCAN single point, 3 runs (6 atoms): from 13 s (1,936 k-points) to 43 s (2,310 k-points) on 4 vCPUs (AMD EPYC), summing to 83 s.", "Together these used 5.0 vCPU-hours.", "These runs were for 5 cuts of its faces together."]}}